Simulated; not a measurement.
{"material": "amorphous Nd₀.₆Ti₀.₄O₁.₇ on GaN", "family": "amorphous insulators on GaN and silicon carbide", "design": {"channel": "GaN", "host": "Nd", "guest": "Ti", "share": 0.4, "nitrogen": 0}, "what": "one periodic stack of amorphous Nd₀.₆Ti₀.₄O₁.₇ and GaN(0001), with two interfaces", "formula": "Ga120Nd24Ti16H18N120O77", "method": "Quenched from the melt with the learned potential PET-MAD, and partly relaxed in r²SCAN (our DFT code) with the channel's inner planes held. The barriers use this stack's line-up, HSE06 edges for the channel, and dielectric-dependent PBE0 edges for the vibrating glass. The channel is two mirrored halves, whose backs are capped with hydrogen and face each other across a gap.", "check_against_measurements": {"summary": "Barriers for holes were compared with 18 photoemission values from three groups, mostly of simple oxides on GaN. A change of insulator within one group's values was 0.63 eV off, against 1.03 eV for predicting no change, but among the metal oxides alone it was hardly better than predicting no change. Barriers for electrons failed the same check (1.6 eV off, no better than no change), and oxynitrides, the interface's own dipole and the other properties are unchecked.", "properties": {"barrier for holes": {"bar": "missed, with an error in a change of 0.63 eV, where 0.5 was allowed and predicting no change gives 1.03", "least_change_taken_as_resolved": "0.65 eV"}}, "failed": {"barrier for electrons": "an error in a change of 1.63 eV, against a bar of 0.50 and 1.60 for predicting no change"}}, "known_limit": "Against 12 measured cases on GaN and SiC, ten of this method's conduction edges were within about 0.8 eV, as often high as low. MgO's was about 3 eV too low, and that of an oxide of Al and Ti 1.5 eV too high. So a change in the barrier for electrons between insulators was no better than predicting none. Where our DFT code holds a lanthanide's 4f shell in the core, it uses pslibrary's PAW files with an added f projector. That projector was set by agreement with VASP, so a repeat in VASP isn't wholly independent.", "caveats": ["The learned potential treated Nd as La. DFT has Nd with its 4f shell in the core, so the edges leave out any 4f levels.", "By our own rule, a cell is partly crystallised if its cations' strongest Bragg peak is over half a perfect crystal's. Glassy ones have 0.15 to 0.4 of it, and some lie between.", "The hybrid's gaps of these glasses can miss those of real films by about 2 eV either way. Silica's is 9.9 eV against a measured 8.9 (Afanas'ev and Stesmans, 2000), and MgO's barriers on GaN are 2.3 eV for holes and 0.1 for electrons, against a measured 1.2 and 2.8 (Supardan and colleagues, 2019)."], "quench_ps": 13.8, "partly_crystallised": false, "strongest_bragg_peak_of_the_cations": 0.305, "barriers_ev": {"electrons": 1.228, "holes": 0.811}, "r2scan_gap_at_one_k_point_ev": 1.61, "largest_force_left_ev_angstrom": 0.442, "structure_from_learned_potential": {"lattice_angstrom": [[9.567, 5.524, 0.0], [-9.567, 5.524, 0.0], [0.0, 0.0, 48.369]], "sites_fractional": [["Ga", 1.0, 0.4978, 0.577], ["Ga", 0.1721, 0.8342, 0.5802], ["Ga", 0.001, 0.0007, 0.5728], ["Ga", 0.1688, 0.3361, 0.5803], ["Ga", 0.334, 0.6659, 0.5804], ["Ga", 0.3358, 0.1637, 0.5828], ["Ga", 0.4951, 0.4947, 0.5805], ["Ga", 0.6663, 0.8301, 0.5792], ["Ga", 0.5034, 0.0004, 0.58], ["Ga", 0.666, 0.3368, 0.583], ["Ga", 0.8346, 0.6641, 0.5799], ["Ga", 0.8299, 0.1659, 0.5777], ["N", 0.1689, 0.6671, 0.5664], ["N", 0.3355, 0.9982, 0.567], ["N", 0.1695, 0.1682, 0.5677], ["N", 0.3332, 0.5002, 0.5662], ["N", 0.5005, 0.8316, 0.5667], ["N", 0.4968, 0.3303, 0.5675], ["N", 0.6666, 0.6627, 0.5679], ["N", 0.8328, 0.9982, 0.5656], ["N", 0.6649, 0.1705, 0.5668], ["N", 0.8327, 0.4991, 0.5661], ["N", 0.0027, 0.8332, 0.5671], ["N", 0.0005, 0.3302, 0.5662], ["Ga", 0.1678, 0.6671, 0.5261], ["Ga", 0.3339, 0.0002, 0.5267], ["Ga", 0.1699, 0.1692, 0.5261], ["Ga", 0.3338, 0.5006, 0.5263], ["Ga", 0.4993, 0.833, 0.5264], ["Ga", 0.5, 0.3327, 0.5272], ["Ga", 0.6662, 0.6654, 0.5267], ["Ga", 0.8318, 0.9997, 0.525], ["Ga", 0.6654, 0.1679, 0.5265], ["Ga", 0.832, 0.4988, 0.5262], ["Ga", 0.0005, 0.8313, 0.5257], ["Ga", 0.0006, 0.333, 0.5259], ["N", 0.0, 0.5, 0.5131], ["N", 0.1667, 0.8333, 0.5131], ["N", 0.0, 0.0, 0.5131], ["N", 0.1667, 0.3333, 0.5131], ["N", 0.3333, 0.6667, 0.5131], ["N", 0.3333, 0.1667, 0.5131], ["N", 0.5, 0.5, 0.5131], ["N", 0.6667, 0.8333, 0.5131], ["N", 0.5, 0.0, 0.5131], ["N", 0.6667, 0.3333, 0.5131], ["N", 0.8333, 0.6667, 0.5131], ["N", 0.8333, 0.1667, 0.5131], ["Ga", 0.0, 0.5, 0.4727], ["Ga", 0.1667, 0.8333, 0.4727], ["Ga", 0.0, 0.0, 0.4727], ["Ga", 0.1667, 0.3333, 0.4727], ["Ga", 0.3333, 0.6667, 0.4727], ["Ga", 0.3333, 0.1667, 0.4727], ["Ga", 0.5, 0.5, 0.4727], ["Ga", 0.6667, 0.8333, 0.4727], ["Ga", 0.5, 0.0, 0.4727], ["Ga", 0.6667, 0.3333, 0.4727], ["Ga", 0.8333, 0.6667, 0.4727], ["Ga", 0.8333, 0.1667, 0.4727], ["N", 0.1667, 0.6667, 0.4594], ["N", 0.3333, 1.0, 0.4594], ["N", 0.1667, 0.1667, 0.4594], ["N", 0.3333, 0.5, 0.4594], ["N", 0.5, 0.8333, 0.4594], ["N", 0.5, 0.3333, 0.4594], ["N", 0.6667, 0.6667, 0.4594], ["N", 0.8333, 1.0, 0.4594], ["N", 0.6667, 0.1667, 0.4594], ["N", 0.8333, 0.5, 0.4594], ["N", 0.0, 0.8333, 0.4594], ["N", 1.0, 0.3333, 0.4594], ["Ga", 0.1667, 0.6667, 0.419], ["Ga", 0.3333, 1.0, 0.419], ["Ga", 0.1667, 0.1667, 0.419], ["Ga", 0.3333, 0.5, 0.419], ["Ga", 0.5, 0.8333, 0.419], ["Ga", 0.5, 0.3333, 0.419], ["Ga", 0.6667, 0.6667, 0.419], ["Ga", 0.8333, 1.0, 0.419], ["Ga", 0.6667, 0.1667, 0.419], ["Ga", 0.8333, 0.5, 0.419], ["Ga", 0.0, 0.8333, 0.419], ["Ga", 1.0, 0.3333, 0.419], ["N", 0.0, 0.5, 0.4058], ["N", 0.1667, 0.8333, 0.4058], ["N", 0.0, 0.0, 0.4058], ["N", 0.1667, 0.3333, 0.4058], ["N", 0.3333, 0.6667, 0.4058], ["N", 0.3333, 0.1667, 0.4058], ["N", 0.5, 0.5, 0.4058], ["N", 0.6667, 0.8333, 0.4058], ["N", 0.5, 0.0, 0.4058], ["N", 0.6667, 0.3333, 0.4058], ["N", 0.8333, 0.6667, 0.4058], ["N", 0.8333, 0.1667, 0.4058], ["Ga", 0.0, 0.5, 0.3653], ["Ga", 0.1667, 0.8333, 0.3653], ["Ga", 0.0, 0.0, 0.3653], ["Ga", 0.1667, 0.3333, 0.3653], ["Ga", 0.3333, 0.6667, 0.3653], ["Ga", 0.3333, 0.1667, 0.3653], ["Ga", 0.5, 0.5, 0.3653], ["Ga", 0.6667, 0.8333, 0.3653], ["Ga", 0.5, 0.0, 0.3653], ["Ga", 0.6667, 0.3333, 0.3653], ["Ga", 0.8333, 0.6667, 0.3653], ["Ga", 0.8333, 0.1667, 0.3653], ["N", 0.1667, 0.6667, 0.3521], ["N", 0.3333, 1.0, 0.3521], ["N", 0.1667, 0.1667, 0.3521], ["N", 0.3333, 0.5, 0.3521], ["N", 0.5, 0.8333, 0.3521], ["N", 0.5, 0.3333, 0.3521], ["N", 0.6667, 0.6667, 0.3521], ["N", 0.8333, 1.0, 0.3521], ["N", 0.6667, 0.1667, 0.3521], ["N", 0.8333, 0.5, 0.3521], ["N", 0.0, 0.8333, 0.3521], ["N", 1.0, 0.3333, 0.3521], ["H", 0.3333, 1.0, 0.331], ["H", 0.1667, 0.1667, 0.331], ["H", 0.3333, 0.5, 0.331], ["H", 0.5, 0.8333, 0.331], ["H", 0.6667, 0.6667, 0.331], ["H", 0.6667, 0.1667, 0.331], ["H", 0.8333, 0.5, 0.331], ["H", 0.0, 0.8333, 0.331], ["H", 1.0, 0.3333, 0.331], ["Ga", 0.9987, 0.5018, 0.9983], ["Ga", 0.1659, 0.8328, 0.9986], ["Ga", 0.9925, 0.9958, 0.9997], ["Ga", 0.1635, 0.3312, 0.0088], ["Ga", 0.333, 0.6631, 0.9983], ["Ga", 0.323, 0.165, 0.9984], ["Ga", 0.5048, 0.497, 0.997], ["Ga", 0.6621, 0.8302, 0.0005], ["Ga", 0.4998, 0.008, 0.0012], ["Ga", 0.6705, 0.3331, 0.0013], ["Ga", 0.8368, 0.6661, 0.9981], ["Ga", 0.8289, 0.1601, 0.0021], ["N", 0.1672, 0.6656, 0.012], ["N", 0.3269, 0.0008, 0.0128], ["N", 0.1582, 0.1615, 0.0141], ["N", 0.3358, 0.4968, 0.0125], ["N", 0.4961, 0.8336, 0.0125], ["N", 0.4965, 0.3285, 0.012], ["N", 0.6663, 0.6639, 0.0119], ["N", 0.8289, 0.9943, 0.0145], ["N", 0.6684, 0.1669, 0.0151], ["N", 0.8363, 0.5021, 0.0137], ["N", 0.001, 0.8341, 0.0126], ["N", 0.9967, 0.3341, 0.013], ["Ga", 0.1668, 0.6669, 0.0529], ["Ga", 0.3319, 0.9998, 0.0533], ["Ga", 0.1659, 0.1634, 0.0548], ["Ga", 0.3369, 0.5025, 0.0541], ["Ga", 0.4998, 0.8338, 0.0533], ["Ga", 0.4993, 0.3327, 0.0529], ["Ga", 0.6673, 0.6661, 0.0529], ["Ga", 0.8329, 0.9987, 0.0542], ["Ga", 0.6664, 0.1667, 0.0546], ["Ga", 0.8341, 0.501, 0.0536], ["Ga", 0.0002, 0.8328, 0.0531], ["Ga", 0.9973, 0.3341, 0.0546], ["N", 0.0, 0.5, 0.0669], ["N", 0.1667, 0.8333, 0.0669], ["N", 0.0, 0.0, 0.0669], ["N", 0.1667, 0.3333, 0.0669], ["N", 0.3333, 0.6667, 0.0669], ["N", 0.3333, 0.1667, 0.0669], ["N", 0.5, 0.5, 0.0669], ["N", 0.6667, 0.8333, 0.0669], ["N", 0.5, 0.0, 0.0669], ["N", 0.6667, 0.3333, 0.0669], ["N", 0.8333, 0.6667, 0.0669], ["N", 0.8333, 0.1667, 0.0669], ["Ga", 0.0, 0.5, 0.1074], ["Ga", 0.1667, 0.8333, 0.1074], ["Ga", 0.0, 0.0, 0.1074], ["Ga", 0.1667, 0.3333, 0.1074], ["Ga", 0.3333, 0.6667, 0.1074], ["Ga", 0.3333, 0.1667, 0.1074], ["Ga", 0.5, 0.5, 0.1074], ["Ga", 0.6667, 0.8333, 0.1074], ["Ga", 0.5, 0.0, 0.1074], ["Ga", 0.6667, 0.3333, 0.1074], ["Ga", 0.8333, 0.6667, 0.1074], ["Ga", 0.8333, 0.1667, 0.1074], ["N", 0.1667, 0.6667, 0.1206], ["N", 0.3333, 1.0, 0.1206], ["N", 0.1667, 0.1667, 0.1206], ["N", 0.3333, 0.5, 0.1206], ["N", 0.5, 0.8333, 0.1206], ["N", 0.5, 0.3333, 0.1206], ["N", 0.6667, 0.6667, 0.1206], ["N", 0.8333, 1.0, 0.1206], ["N", 0.6667, 0.1667, 0.1206], ["N", 0.8333, 0.5, 0.1206], ["N", 0.0, 0.8333, 0.1206], ["N", 1.0, 0.3333, 0.1206], ["Ga", 0.1667, 0.6667, 0.1611], ["Ga", 0.3333, 1.0, 0.1611], ["Ga", 0.1667, 0.1667, 0.1611], ["Ga", 0.3333, 0.5, 0.1611], ["Ga", 0.5, 0.8333, 0.1611], ["Ga", 0.5, 0.3333, 0.1611], ["Ga", 0.6667, 0.6667, 0.1611], ["Ga", 0.8333, 1.0, 0.1611], ["Ga", 0.6667, 0.1667, 0.1611], ["Ga", 0.8333, 0.5, 0.1611], ["Ga", 0.0, 0.8333, 0.1611], ["Ga", 1.0, 0.3333, 0.1611], ["N", 0.0, 0.5, 0.1743], ["N", 0.1667, 0.8333, 0.1743], ["N", 0.0, 0.0, 0.1743], ["N", 0.1667, 0.3333, 0.1743], ["N", 0.3333, 0.6667, 0.1743], ["N", 0.3333, 0.1667, 0.1743], ["N", 0.5, 0.5, 0.1743], ["N", 0.6667, 0.8333, 0.1743], ["N", 0.5, 0.0, 0.1743], ["N", 0.6667, 0.3333, 0.1743], ["N", 0.8333, 0.6667, 0.1743], ["N", 0.8333, 0.1667, 0.1743], ["Ga", 0.0, 0.5, 0.2148], ["Ga", 0.1667, 0.8333, 0.2148], ["Ga", 0.0, 0.0, 0.2148], ["Ga", 0.1667, 0.3333, 0.2148], ["Ga", 0.3333, 0.6667, 0.2148], ["Ga", 0.3333, 0.1667, 0.2148], ["Ga", 0.5, 0.5, 0.2148], ["Ga", 0.6667, 0.8333, 0.2148], ["Ga", 0.5, 0.0, 0.2148], ["Ga", 0.6667, 0.3333, 0.2148], ["Ga", 0.8333, 0.6667, 0.2148], ["Ga", 0.8333, 0.1667, 0.2148], ["N", 0.1667, 0.6667, 0.228], ["N", 0.3333, 1.0, 0.228], ["N", 0.1667, 0.1667, 0.228], ["N", 0.3333, 0.5, 0.228], ["N", 0.5, 0.8333, 0.228], ["N", 0.5, 0.3333, 0.228], ["N", 0.6667, 0.6667, 0.228], ["N", 0.8333, 1.0, 0.228], ["N", 0.6667, 0.1667, 0.228], ["N", 0.8333, 0.5, 0.228], ["N", 0.0, 0.8333, 0.228], ["N", 1.0, 0.3333, 0.228], ["H", 0.3333, 1.0, 0.2491], ["H", 0.1667, 0.1667, 0.2491], ["H", 0.3333, 0.5, 0.2491], ["H", 0.5, 0.8333, 0.2491], ["H", 0.6667, 0.6667, 0.2491], ["H", 0.6667, 0.1667, 0.2491], ["H", 0.8333, 0.5, 0.2491], ["H", 0.0, 0.8333, 0.2491], ["H", 1.0, 0.3333, 0.2491], ["O", 0.1447, 0.0281, 0.8809], ["O", 0.3963, 0.3471, 0.9072], ["O", 0.4083, 0.1863, 0.6854], ["Ti", 0.7525, 0.0959, 0.6936], ["Nd", 0.1231, 0.9888, 0.9267], ["Ti", 0.0519, 0.3201, 0.8849], ["O", 0.4588, 0.7056, 0.7187], ["O", 0.7019, 0.4206, 0.6888], ["Nd", 0.2299, 0.0654, 0.7197], ["O", 0.9997, 0.5003, 0.6153], ["O", 0.6, 0.8338, 0.7981], ["O", 0.7581, 0.9126, 0.8541], ["Nd", 0.2825, 0.2639, 0.7873], ["Nd", 0.0218, 0.0282, 0.8434], ["O", 0.9276, 0.6894, 0.7262], ["O", 0.1734, 0.764, 0.795], ["O", 0.3913, 0.8619, 0.7605], ["Ti", 0.6174, 0.348, 0.8144], ["O", 0.7909, 0.7566, 0.7796], ["O", 0.7001, 0.0289, 0.9168], ["O", 0.4263, 0.0018, 0.8151], ["O", 0.1671, 0.8265, 0.959], ["O", 0.758, 0.1367, 0.7759], ["O", 0.2613, 0.1843, 0.8328], ["Nd", 0.6456, 0.0232, 0.8273], ["O", 0.0513, 0.5517, 0.8349], ["O", 0.7473, 0.2726, 0.8209], ["Nd", 0.7154, 0.6286, 0.9262], ["Nd", 0.6604, 0.5274, 0.6482], ["Nd", 0.3591, 0.6629, 0.7965], ["O", 0.4707, 0.4934, 0.6188], ["O", 0.3239, 0.1238, 0.6191], ["O", 0.5341, 0.9334, 0.87], ["Ti", 0.0598, 0.6644, 0.9376], ["O", 0.4983, 0.0432, 0.9645], ["O", 0.8356, 0.1426, 0.9644], ["Nd", 0.431, 0.8637, 0.937], ["Ti", 0.3301, 0.5111, 0.6378], ["Nd", 0.94, 0.4978, 0.7102], ["O", 0.2775, 0.2833, 0.7344], ["O", 0.8219, 0.8855, 0.9121], ["O", 0.6981, 0.3969, 0.9093], ["Nd", 0.4929, 0.2447, 0.9379], ["Ti", 0.5862, 0.2392, 0.6933], ["Nd", 0.2899, 0.4628, 0.7099], ["O", 0.2492, 0.0356, 0.7692], ["O", 0.5545, 0.2502, 0.7794], ["O", 0.8284, 0.0683, 0.663], ["O", 0.0086, 0.5017, 0.959], ["O", 0.6674, 0.377, 0.6193], ["O", 0.1757, 0.3553, 0.6183], ["O", 0.2065, 0.6853, 0.9163], ["O", 0.9557, 0.6803, 0.9105], ["Ti", 0.0092, 0.6529, 0.6318], ["Ti", 0.6742, 0.9857, 0.6348], ["O", 0.6675, 0.8419, 0.9616], ["O", 0.981, 0.5931, 0.6662], ["Nd", 0.8293, 0.2997, 0.9336], ["O", 0.6301, 0.1364, 0.6705], ["O", 0.9998, 0.2308, 0.8509], ["O", 0.9443, 0.3958, 0.8904], ["O", 0.3319, 0.6484, 0.619], ["Ti", 0.812, 0.9843, 0.9441], ["Ti", 0.3412, 0.7812, 0.7254], ["O", 0.7676, 0.5221, 0.8134], ["Nd", 0.4175, 0.412, 0.8611], ["Ti", 0.6722, 0.8951, 0.8895], ["Ti", 0.5919, 0.7631, 0.6891], ["Nd", 0.9758, 0.3145, 0.6466], ["O", 0.9044, 0.2701, 0.6991], ["O", 0.2125, 0.4364, 0.7874], ["O", 0.4979, 0.4328, 0.8102], ["O", 0.7082, 0.9449, 0.7156], ["Ti", 0.0979, 0.7303, 0.8312], ["Ti", 0.3235, 0.9425, 0.7848], ["O", 0.966, 0.781, 0.8297], ["O", 0.6864, 0.8527, 0.617], ["O", 0.5582, 0.296, 0.8507], ["O", 0.8523, 0.4212, 0.759], ["Nd", 0.8101, 0.9586, 0.7628], ["O", 0.864, 0.6732, 0.6184], ["O", 0.5079, 0.4857, 0.9587], ["O", 0.8159, 0.1488, 0.6153], ["O", 0.2383, 0.4537, 0.8858], ["O", 0.0383, 0.2321, 0.9168], ["O", 0.3618, 0.0284, 0.9126], ["O", 0.1851, 0.6081, 0.7257], ["O", 0.5636, 0.8696, 0.6662], ["Nd", 0.9151, 0.6595, 0.7757], ["O", 0.1666, 0.8108, 0.6191], ["O", 0.9768, 0.9616, 0.7292], ["O", 0.9694, 0.9928, 0.9614], ["O", 0.4731, 0.5807, 0.6718], ["O", 0.5216, 0.9907, 0.6182], ["Nd", 0.9775, 0.3179, 0.8069], ["O", 0.8648, 0.6697, 0.9609], ["Ti", 0.9267, 0.8253, 0.7036], ["Nd", 0.3244, 0.6921, 0.8747], ["Nd", 0.2927, 0.4274, 0.9363], ["O", 0.5282, 0.7314, 0.9022], ["O", 0.9963, 0.1179, 0.7961], ["Nd", 0.6807, 0.6912, 0.8251], ["O", 0.281, 0.177, 0.9612], ["O", 0.2332, 0.8256, 0.855], ["O", 0.4206, 0.6227, 0.838], ["O", 0.0808, 0.9085, 0.6836], ["O", 0.6951, 0.3376, 0.9644], ["O", 0.6397, 0.1857, 0.7256], ["O", 0.3271, 0.8988, 0.7037], ["Nd", 0.8067, 0.4815, 0.869], ["Nd", 0.3625, 0.0658, 0.8661], ["O", 0.7525, 0.7493, 0.6847], ["Ti", 0.6983, 0.2468, 0.7615], ["Nd", 0.3484, 0.9956, 0.6492], ["O", 0.3442, 0.6456, 0.9611], ["O", 0.664, 0.5843, 0.868], ["O", 0.1952, 0.4442, 0.6679]]}, "structure_after_r2scan": {"lattice_angstrom": [[9.567, 5.524, 0.0], [-9.567, 5.524, 0.0], [0.0, 0.0, 48.369]], "sites_fractional": [["Ga", 0.9991, 0.4965, 0.5788], ["Ga", 0.1718, 0.834, 0.5811], ["Ga", 0.0006, 0.0004, 0.5735], ["Ga", 0.1691, 0.3355, 0.5802], ["Ga", 0.3341, 0.6655, 0.5811], ["Ga", 0.3345, 0.1636, 0.5832], ["Ga", 0.4965, 0.4953, 0.5815], ["Ga", 0.6657, 0.8313, 0.5798], ["Ga", 0.5019, 0.9999, 0.5815], ["Ga", 0.6651, 0.337, 0.5844], ["Ga", 0.8333, 0.6639, 0.5804], ["Ga", 0.8288, 0.1659, 0.5786], ["N", 0.1677, 0.6659, 0.5672], ["N", 0.3349, 0.9979, 0.5675], ["N", 0.1688, 0.1675, 0.5674], ["N", 0.3345, 0.5005, 0.5666], ["N", 0.4997, 0.8321, 0.5672], ["N", 0.4968, 0.3306, 0.568], ["N", 0.6666, 0.6639, 0.5681], ["N", 0.8327, 0.9988, 0.566], ["N", 0.6633, 0.1698, 0.5674], ["N", 0.8333, 0.4992, 0.5669], ["N", 0.0023, 0.8328, 0.5675], ["N", 0.0, 0.3305, 0.5667], ["Ga", 0.1674, 0.6667, 0.5267], ["Ga", 0.3341, 0.0001, 0.5272], ["Ga", 0.1697, 0.1691, 0.5263], ["Ga", 0.3343, 0.5008, 0.5266], ["Ga", 0.4991, 0.8333, 0.5268], ["Ga", 0.5001, 0.3329, 0.5276], ["Ga", 0.666, 0.6655, 0.527], ["Ga", 0.8318, 0.9999, 0.5254], ["Ga", 0.6649, 0.1678, 0.5271], ["Ga", 0.8321, 0.4985, 0.5268], ["Ga", 0.0005, 0.8313, 0.526], ["Ga", 0.0004, 0.3332, 0.5263], ["N", 0.0, 0.5, 0.5131], ["N", 0.1667, 0.8333, 0.5131], ["N", 0.0, 0.0, 0.5131], ["N", 0.1667, 0.3333, 0.5131], ["N", 0.3333, 0.6667, 0.5131], ["N", 0.3333, 0.1667, 0.5131], ["N", 0.5, 0.5, 0.5131], ["N", 0.6667, 0.8333, 0.5131], ["N", 0.5, 0.0, 0.5131], ["N", 0.6667, 0.3333, 0.5131], ["N", 0.8333, 0.6667, 0.5131], ["N", 0.8333, 0.1667, 0.5131], ["Ga", 0.0, 0.5, 0.4727], ["Ga", 0.1667, 0.8333, 0.4727], ["Ga", 0.0, 0.0, 0.4727], ["Ga", 0.1667, 0.3333, 0.4727], ["Ga", 0.3333, 0.6667, 0.4727], ["Ga", 0.3333, 0.1667, 0.4727], ["Ga", 0.5, 0.5, 0.4727], ["Ga", 0.6667, 0.8333, 0.4727], ["Ga", 0.5, 0.0, 0.4727], ["Ga", 0.6667, 0.3333, 0.4727], ["Ga", 0.8333, 0.6667, 0.4727], ["Ga", 0.8333, 0.1667, 0.4727], ["N", 0.1667, 0.6667, 0.4594], ["N", 0.3333, 1.0, 0.4594], ["N", 0.1667, 0.1667, 0.4594], ["N", 0.3333, 0.5, 0.4594], ["N", 0.5, 0.8333, 0.4594], ["N", 0.5, 0.3333, 0.4594], ["N", 0.6667, 0.6667, 0.4594], ["N", 0.8333, 1.0, 0.4594], ["N", 0.6667, 0.1667, 0.4594], ["N", 0.8333, 0.5, 0.4594], ["N", 0.0, 0.8333, 0.4594], ["N", 1.0, 0.3333, 0.4594], ["Ga", 0.1667, 0.6667, 0.419], ["Ga", 0.3333, 1.0, 0.419], ["Ga", 0.1667, 0.1667, 0.419], ["Ga", 0.3333, 0.5, 0.419], ["Ga", 0.5, 0.8333, 0.419], ["Ga", 0.5, 0.3333, 0.419], ["Ga", 0.6667, 0.6667, 0.419], ["Ga", 0.8333, 1.0, 0.419], ["Ga", 0.6667, 0.1667, 0.419], ["Ga", 0.8333, 0.5, 0.419], ["Ga", 0.0, 0.8333, 0.419], ["Ga", 1.0, 0.3333, 0.419], ["N", 0.0, 0.5, 0.4058], ["N", 0.1667, 0.8333, 0.4058], ["N", 0.0, 0.0, 0.4058], ["N", 0.1667, 0.3333, 0.4058], ["N", 0.3333, 0.6667, 0.4058], ["N", 0.3333, 0.1667, 0.4058], ["N", 0.5, 0.5, 0.4058], ["N", 0.6667, 0.8333, 0.4058], ["N", 0.5, 0.0, 0.4058], ["N", 0.6667, 0.3333, 0.4058], ["N", 0.8333, 0.6667, 0.4058], ["N", 0.8333, 0.1667, 0.4058], ["Ga", 0.0, 0.5, 0.3653], ["Ga", 0.1667, 0.8333, 0.3653], ["Ga", 0.0, 0.0, 0.3653], ["Ga", 0.1667, 0.3333, 0.3653], ["Ga", 0.3333, 0.6667, 0.3653], ["Ga", 0.3333, 0.1667, 0.3653], ["Ga", 0.5, 0.5, 0.3653], ["Ga", 0.6667, 0.8333, 0.3653], ["Ga", 0.5, 0.0, 0.3653], ["Ga", 0.6667, 0.3333, 0.3653], ["Ga", 0.8333, 0.6667, 0.3653], ["Ga", 0.8333, 0.1667, 0.3653], ["N", 0.1667, 0.6667, 0.3521], ["N", 0.3333, 1.0, 0.3521], ["N", 0.1667, 0.1667, 0.3521], ["N", 0.3333, 0.5, 0.3521], ["N", 0.5, 0.8333, 0.3521], ["N", 0.5, 0.3333, 0.3521], ["N", 0.6667, 0.6667, 0.3521], ["N", 0.8333, 1.0, 0.3521], ["N", 0.6667, 0.1667, 0.3521], ["N", 0.8333, 0.5, 0.3521], ["N", 0.0, 0.8333, 0.3521], ["N", 1.0, 0.3333, 0.3521], ["H", 0.3333, 1.0, 0.331], ["H", 0.1667, 0.1667, 0.331], ["H", 0.3333, 0.5, 0.331], ["H", 0.5, 0.8333, 0.331], ["H", 0.6667, 0.6667, 0.331], ["H", 0.6667, 0.1667, 0.331], ["H", 0.8333, 0.5, 0.331], ["H", 0.0, 0.8333, 0.331], ["H", 1.0, 0.3333, 0.331], ["Ga", 0.0004, 0.5061, 0.998], ["Ga", 0.1689, 0.8353, 0.9988], ["Ga", 0.995, 0.9984, 0.999], ["Ga", 0.1658, 0.334, 0.007], ["Ga", 0.337, 0.6718, 0.9986], ["Ga", 0.3259, 0.1637, 0.9982], ["Ga", 0.5043, 0.4997, 0.9965], ["Ga", 0.6624, 0.8339, 0.0006], ["Ga", 0.5018, 0.0114, 0.001], ["Ga", 0.6714, 0.335, 0.9998], ["Ga", 0.8316, 0.6675, 0.9976], ["Ga", 0.8314, 0.1641, 0.001], ["N", 0.168, 0.6682, 0.0122], ["N", 0.3287, 0.0014, 0.0135], ["N", 0.161, 0.1647, 0.0135], ["N", 0.336, 0.5016, 0.0121], ["N", 0.499, 0.8391, 0.0133], ["N", 0.4978, 0.3307, 0.0117], ["N", 0.6636, 0.6669, 0.0124], ["N", 0.8319, 0.9983, 0.014], ["N", 0.6716, 0.1709, 0.0147], ["N", 0.8367, 0.5045, 0.0131], ["N", 0.0016, 0.8352, 0.012], ["N", 0.9992, 0.3377, 0.0125], ["Ga", 0.1667, 0.6672, 0.0528], ["Ga", 0.3322, 0.9999, 0.0534], ["Ga", 0.166, 0.1641, 0.0541], ["Ga", 0.3366, 0.5026, 0.0535], ["Ga", 0.5002, 0.8346, 0.0534], ["Ga", 0.4997, 0.333, 0.0524], ["Ga", 0.6667, 0.6664, 0.0528], ["Ga", 0.8332, 0.9993, 0.0538], ["Ga", 0.6669, 0.1674, 0.0541], ["Ga", 0.8338, 0.501, 0.053], ["Ga", 0.0001, 0.833, 0.0526], ["Ga", 0.9978, 0.3344, 0.054], ["N", 0.0, 0.5, 0.0669], ["N", 0.1667, 0.8333, 0.0669], ["N", 0.0, 0.0, 0.0669], ["N", 0.1667, 0.3333, 0.0669], ["N", 0.3333, 0.6667, 0.0669], ["N", 0.3333, 0.1667, 0.0669], ["N", 0.5, 0.5, 0.0669], ["N", 0.6667, 0.8333, 0.0669], ["N", 0.5, 0.0, 0.0669], ["N", 0.6667, 0.3333, 0.0669], ["N", 0.8333, 0.6667, 0.0669], ["N", 0.8333, 0.1667, 0.0669], ["Ga", 0.0, 0.5, 0.1074], ["Ga", 0.1667, 0.8333, 0.1074], ["Ga", 0.0, 0.0, 0.1074], ["Ga", 0.1667, 0.3333, 0.1074], ["Ga", 0.3333, 0.6667, 0.1074], ["Ga", 0.3333, 0.1667, 0.1074], ["Ga", 0.5, 0.5, 0.1074], ["Ga", 0.6667, 0.8333, 0.1074], ["Ga", 0.5, 0.0, 0.1074], ["Ga", 0.6667, 0.3333, 0.1074], ["Ga", 0.8333, 0.6667, 0.1074], ["Ga", 0.8333, 0.1667, 0.1074], ["N", 0.1667, 0.6667, 0.1206], ["N", 0.3333, 1.0, 0.1206], ["N", 0.1667, 0.1667, 0.1206], ["N", 0.3333, 0.5, 0.1206], ["N", 0.5, 0.8333, 0.1206], ["N", 0.5, 0.3333, 0.1206], ["N", 0.6667, 0.6667, 0.1206], ["N", 0.8333, 1.0, 0.1206], ["N", 0.6667, 0.1667, 0.1206], ["N", 0.8333, 0.5, 0.1206], ["N", 0.0, 0.8333, 0.1206], ["N", 1.0, 0.3333, 0.1206], ["Ga", 0.1667, 0.6667, 0.1611], ["Ga", 0.3333, 1.0, 0.1611], ["Ga", 0.1667, 0.1667, 0.1611], ["Ga", 0.3333, 0.5, 0.1611], ["Ga", 0.5, 0.8333, 0.1611], ["Ga", 0.5, 0.3333, 0.1611], ["Ga", 0.6667, 0.6667, 0.1611], ["Ga", 0.8333, 1.0, 0.1611], ["Ga", 0.6667, 0.1667, 0.1611], ["Ga", 0.8333, 0.5, 0.1611], ["Ga", 0.0, 0.8333, 0.1611], ["Ga", 1.0, 0.3333, 0.1611], ["N", 0.0, 0.5, 0.1743], ["N", 0.1667, 0.8333, 0.1743], ["N", 0.0, 0.0, 0.1743], ["N", 0.1667, 0.3333, 0.1743], ["N", 0.3333, 0.6667, 0.1743], ["N", 0.3333, 0.1667, 0.1743], ["N", 0.5, 0.5, 0.1743], ["N", 0.6667, 0.8333, 0.1743], ["N", 0.5, 0.0, 0.1743], ["N", 0.6667, 0.3333, 0.1743], ["N", 0.8333, 0.6667, 0.1743], ["N", 0.8333, 0.1667, 0.1743], ["Ga", 0.0, 0.5, 0.2148], ["Ga", 0.1667, 0.8333, 0.2148], ["Ga", 0.0, 0.0, 0.2148], ["Ga", 0.1667, 0.3333, 0.2148], ["Ga", 0.3333, 0.6667, 0.2148], ["Ga", 0.3333, 0.1667, 0.2148], ["Ga", 0.5, 0.5, 0.2148], ["Ga", 0.6667, 0.8333, 0.2148], ["Ga", 0.5, 0.0, 0.2148], ["Ga", 0.6667, 0.3333, 0.2148], ["Ga", 0.8333, 0.6667, 0.2148], ["Ga", 0.8333, 0.1667, 0.2148], ["N", 0.1667, 0.6667, 0.228], ["N", 0.3333, 1.0, 0.228], ["N", 0.1667, 0.1667, 0.228], ["N", 0.3333, 0.5, 0.228], ["N", 0.5, 0.8333, 0.228], ["N", 0.5, 0.3333, 0.228], ["N", 0.6667, 0.6667, 0.228], ["N", 0.8333, 1.0, 0.228], ["N", 0.6667, 0.1667, 0.228], ["N", 0.8333, 0.5, 0.228], ["N", 0.0, 0.8333, 0.228], ["N", 1.0, 0.3333, 0.228], ["H", 0.3333, 1.0, 0.2491], ["H", 0.1667, 0.1667, 0.2491], ["H", 0.3333, 0.5, 0.2491], ["H", 0.5, 0.8333, 0.2491], ["H", 0.6667, 0.6667, 0.2491], ["H", 0.6667, 0.1667, 0.2491], ["H", 0.8333, 0.5, 0.2491], ["H", 0.0, 0.8333, 0.2491], ["H", 1.0, 0.3333, 0.2491], ["O", 0.1602, 0.0617, 0.8838], ["O", 0.4435, 0.4066, 0.906], ["O", 0.4129, 0.1834, 0.6858], ["Ti", 0.7592, 0.0961, 0.6931], ["Nd", 0.1317, 0.9838, 0.9282], ["Ti", 0.0756, 0.3644, 0.8859], ["O", 0.468, 0.7077, 0.7218], ["O", 0.7054, 0.4198, 0.6884], ["Nd", 0.2408, 0.0757, 0.7212], ["O", 0.9983, 0.4956, 0.6175], ["O", 0.6334, 0.8584, 0.7966], ["O", 0.7677, 0.9345, 0.8544], ["Nd", 0.2427, 0.2521, 0.7867], ["Nd", 0.0336, 0.0556, 0.8474], ["O", 0.9487, 0.6998, 0.7264], ["O", 0.1343, 0.7908, 0.7978], ["O", 0.3522, 0.8096, 0.7658], ["Ti", 0.5859, 0.3769, 0.8091], ["O", 0.8155, 0.7774, 0.7808], ["O", 0.7103, 0.0461, 0.9164], ["O", 0.421, 0.9931, 0.815], ["O", 0.1801, 0.8295, 0.9592], ["O", 0.7762, 0.1621, 0.7791], ["O", 0.2628, 0.1857, 0.8314], ["Nd", 0.6442, 0.0296, 0.8276], ["O", 0.0149, 0.5616, 0.8352], ["O", 0.7735, 0.2636, 0.8342], ["Nd", 0.7222, 0.6234, 0.9212], ["Nd", 0.6665, 0.5326, 0.6501], ["Nd", 0.4087, 0.6488, 0.793], ["O", 0.4797, 0.4976, 0.6198], ["O", 0.3146, 0.1273, 0.6195], ["O", 0.5381, 0.9513, 0.8706], ["Ti", 0.0922, 0.6761, 0.9358], ["O", 0.5019, 0.0558, 0.9651], ["O", 0.8453, 0.1559, 0.9633], ["Nd", 0.449, 0.8937, 0.9348], ["Ti", 0.3323, 0.5075, 0.6376], ["Nd", 0.9451, 0.5022, 0.7093], ["O", 0.2726, 0.2887, 0.7354], ["O", 0.8174, 0.8896, 0.9116], ["O", 0.7072, 0.4022, 0.9079], ["Nd", 0.4932, 0.2655, 0.937], ["Ti", 0.5926, 0.2365, 0.693], ["Nd", 0.3045, 0.4703, 0.709], ["O", 0.2744, 0.0507, 0.768], ["O", 0.5741, 0.2665, 0.7791], ["O", 0.8366, 0.0698, 0.6626], ["O", 0.013, 0.5131, 0.9587], ["O", 0.6666, 0.3768, 0.6205], ["O", 0.1789, 0.3525, 0.6181], ["O", 0.2376, 0.6986, 0.9142], ["O", 0.9925, 0.7262, 0.9148], ["Ti", 0.0062, 0.6531, 0.6322], ["Ti", 0.6708, 0.99, 0.6359], ["O", 0.6647, 0.86, 0.9622], ["O", 0.9766, 0.6142, 0.6672], ["Nd", 0.84, 0.3183, 0.933], ["O", 0.6311, 0.1301, 0.67], ["O", 0.0303, 0.2616, 0.8535], ["O", 0.9604, 0.4324, 0.891], ["O", 0.3311, 0.6453, 0.6194], ["Ti", 0.814, 0.9905, 0.9445], ["Ti", 0.3369, 0.7707, 0.7278], ["O", 0.7575, 0.5264, 0.811], ["Nd", 0.4311, 0.4424, 0.8605], ["Ti", 0.68, 0.9098, 0.8899], ["Ti", 0.6055, 0.7665, 0.6919], ["Nd", 0.9831, 0.3065, 0.647], ["O", 0.9058, 0.2791, 0.6959], ["O", 0.2052, 0.4419, 0.7912], ["O", 0.4805, 0.4595, 0.8029], ["O", 0.7244, 0.954, 0.717], ["Ti", 0.0766, 0.7454, 0.835], ["Ti", 0.3094, 0.9302, 0.7861], ["O", 0.9548, 0.808, 0.8381], ["O", 0.6817, 0.8583, 0.6172], ["O", 0.5439, 0.3078, 0.8445], ["O", 0.86, 0.4327, 0.756], ["Nd", 0.8269, 0.9744, 0.7652], ["O", 0.8592, 0.6723, 0.6189], ["O", 0.4983, 0.4856, 0.9586], ["O", 0.8125, 0.1522, 0.616], ["O", 0.2624, 0.4928, 0.8823], ["O", 0.0814, 0.306, 0.9199], ["O", 0.3768, 0.0496, 0.9117], ["O", 0.1863, 0.5968, 0.7213], ["O", 0.5779, 0.8726, 0.6687], ["Nd", 0.9176, 0.6591, 0.7743], ["O", 0.1652, 0.8131, 0.62], ["O", 0.992, 0.9678, 0.7296], ["O", 0.9732, 0.998, 0.9606], ["O", 0.4871, 0.5837, 0.6739], ["O", 0.5122, 0.99, 0.6199], ["Nd", 0.9799, 0.3298, 0.8112], ["O", 0.8284, 0.6703, 0.961], ["Ti", 0.9476, 0.835, 0.7037], ["Nd", 0.3452, 0.726, 0.8707], ["Nd", 0.3278, 0.4986, 0.9311], ["O", 0.5279, 0.7464, 0.9026], ["O", 0.0027, 0.1282, 0.7977], ["Nd", 0.7171, 0.7298, 0.827], ["O", 0.2834, 0.1563, 0.9612], ["O", 0.2251, 0.8387, 0.8566], ["O", 0.4502, 0.6543, 0.8375], ["O", 0.1057, 0.924, 0.6838], ["O", 0.6932, 0.3408, 0.9629], ["O", 0.6463, 0.1841, 0.7253], ["O", 0.3352, 0.9057, 0.71], ["Nd", 0.7868, 0.4424, 0.8625], ["Nd", 0.3607, 0.08, 0.8646], ["O", 0.7662, 0.7536, 0.6865], ["Ti", 0.7117, 0.2574, 0.7605], ["Nd", 0.3371, 0.0014, 0.6502], ["O", 0.3549, 0.6777, 0.9613], ["O", 0.6694, 0.587, 0.8652], ["O", 0.2033, 0.4385, 0.6675]]}, "definitions": "The barrier for holes is the channel's valence edge less the insulator's, and that for electrons is the insulator's conduction edge less the channel's. By our own rule, the glass's valence edge passes over one filled level for every 20 anions, which in oxides usually puts it 0.2 to 0.7 eV under the highest, and with nitrogen can put it further. Its conduction edge passes over up to as many empty levels that are spread over fewer than ten atoms.", "run_times": ["r²SCAN and HSE06 on the channel's crystal in our DFT code (4 atoms): 11 s on 16 vCPUs (Intel Xeon).", "melt, quench and vibrations of the glass with PET-MAD, 6 runs (100 atoms): 1,339 to 1,452 s each on 4 vCPUs (AMD EPYC).", "r²SCAN relaxation of the glass in our DFT code, 6 runs (100 atoms): 347 to 812 s each on 16 vCPUs (AMD EPYC, Intel Xeon).", "levels of the glass in our DFT code, once with HSE06 and twice with dielectric-dependent PBE0, 6 runs (100 atoms): 278 to 523 s each on 16 vCPUs (AMD EPYC, Intel Xeon).", "melt and quench of the insulator on the channel with PET-MAD, 10 runs (285 atoms): 710 to 1,523 s each on 16 vCPUs (AMD EPYC, Intel Xeon).", "r²SCAN relaxation of the stack in our DFT code, 10 runs (375 atoms): 509 to 1,657 s each on 16 vCPUs (AMD EPYC, Intel Xeon)."]}